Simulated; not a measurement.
{"formula": "Ba2Ge", "space_group": "Pnma", "property": "surface energy and band edges", "of": {"face": "(0 1 0)", "termination": "Ba2Ge, with Ba2Ge at 2.72 Å beneath it as cut"}, "method": {"name": "r²SCAN on a slab, with HSE06 for the band edges that are marked so", "program": "dft", "known_error": "In our tests on ten faces, ionisation energies were on average 0.4 eV off in HSE06 and 0.8 in r²SCAN, and up to 1.1 and 1.7 too low (MgO), and seven faces' affinities 0.3 and 0.4 eV off on average, and up to 0.9 and 1.2; the surface energy is untested."}, "notes": ["The Ba–Ba pairs were taken for bonds by their distances alone. Here those atoms are at most weakly bonded to each other, so those pairs are better read as contacts.", "The slab is bare and stoichiometric. A learned potential (PET-OMat) chose its cut and starting positions, from which r²SCAN relaxed it, with its middle held. A reconstruction may have been missed."], "caution": "The crystal's structure or ground state is in some doubt; see the notes after the results.", "values": {"surface_energy_J_per_m2": 0.52, "ionisation_energy_eV": 2.24, "electron_affinity_eV": 2.05, "ionisation_energy_hse06_eV": 2.31, "electron_affinity_hse06_eV": 2.0, "gap_at_face_eV": 0.19, "tensile_surface_stress_averaged_over_directions_N_per_m": 0.3, "outer_atoms_move_out_from_slab_middle_A": {"Ba": {"least": -0.32, "greatest": 0.56}, "Ge": -0.3}}, "structure": {"cell": {"a": 8.485, "b": 5.443, "c": 10.143}, "sites": [["Ba", "4c", 0.0173, 0.25, 0.1716], ["Ba", "4c", 0.1466, 0.25, 0.5846], ["Ge", "4c", 0.2491, 0.25, 0.9017]], "relaxed_in": "r²SCAN", "starting_structure": "a measured one from the Crystallography Open Database", "slab": {"atoms": 36, "thickness_A": 16.3, "surface_cell": {"a": 8.49, "b": 10.14, "gamma": 90.0}}}, "ground_state": {"method": "r²SCAN", "program": "dft", "energy_above_hull_meV_per_atom": 0, "magnetic_order": "none"}, "notes_on_the_results": {"notes": ["The cut breaks 11.6 Ba–Ba (3.93 to 4.07 Å) and 9.3 Ba–Ge (3.41 to 3.61 Å) bonds per nm², besides 4.6 Ba–Ge (4.10 Å) contacts, for the two new faces together.", "The remaining notes are on the crystal's structure and ground state.", "In r²SCAN, a gap as narrow as this crystal's is often half the real one, or less."]}, "run_times": {"this_property": ["The learned potential PET-OMat, first guess at the structure, which DFT may not use (12 atoms): 7 s on 4 vCPUs (Intel Xeon).", "The learned potential PET-OMat, screening and relaxations of candidate slabs, 3 runs (at most 128 atoms): from 45 s (1 face) to 4.2 min (13 faces) on 16 vCPUs (AMD EPYC), summing to 5.8 min.", "r²SCAN relaxation in a fixed cell, 10 runs (cell with vacuum): from 24 s (24 atoms, 9 k-points, 5 steps) to 76 s (36 atoms, 28 k-points, 5 steps) on 16 vCPUs (AMD EPYC), summing to 6.7 min.", "r²SCAN single point, 10 runs: from 18 s (12 atoms, 490 k-points) to 1.9 min (36 atoms, 70 k-points, cell with vacuum) on 16 vCPUs (AMD EPYC), summing to 7.0 min.", "r²SCAN single point, 7 runs: from 24 s (12 atoms, 84 k-points) to 65 s (24 atoms, 12 k-points, cell with vacuum) on 4 vCPUs (AMD EPYC), summing to 4.5 min.", "r²SCAN single point with band energies, 4 runs (36 atoms, cell with vacuum): from 52 s (18 k-points, bands at 18 k-points) to 2.2 min (70 k-points, bands at 22 k-points) on 16 vCPUs (AMD EPYC), summing to 5.4 min.", "r²SCAN single point with band energies, 2 runs (12 atoms, bands at 1 k-point): 16 s (32 k-points) and 17 s (54 k-points) on 4 vCPUs (AMD EPYC).", "HSE06 single point with band energies, 2 runs (12 atoms, 32 k-points): 18 s (bands at 2 k-points) and 59 s (bands at 4 k-points) on 32 vCPUs.", "HSE06 single point, 4 runs (24 atoms, cell with vacuum): from 6.7 min (4 k-points) to 17 min (12 k-points) on 16 vCPUs (AMD EPYC), summing to 49 min.", "Together these used 21 vCPU-hours.", "These runs were for 4 cuts of its faces together."]}}